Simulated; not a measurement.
{"material": "P4₁32 Nb₃Al₂C(110) on Pm-3m ScPd₃(110)", "family": "joints between two conductors", "design": {"substrate": "ScPd3", "film": "Nb3Al2C", "fit": 1}, "method": "One abrupt interface between two stoichiometric slabs in vacuum, at 0 K, with the film strained to the substrate. Indices are on the axes of each space group's standard setting. Each crystal was relaxed beforehand in r²SCAN+rVV10 in VASP. The learned potential PET-MAD ranked its faces and endings, and with D3 chose the arrangement, and but for magnetic metals and some other magnets set the film's thinning and inner displacements and each slab's far face, which DFT holds as they are. r²SCAN+rVV10 in our DFT code (PAW, 480 eV, dipole correction) relaxed up to 6 Å on each side of the interface, and the same atoms of each slab alone, for up to three pairs of endings. The values are those of the pair with the highest work of separation less the cost of its two cuts, which is the potential's less what the bare slabs gain in DFT.", "check_against_measurements": {"summary": "The works were compared with published values for 30 pairs. The 6 pairs of solid elements, whose values rest on estimated surface energies, were 0.27 J/m² off (root mean square), but the 24 of a metal on a carbide, nitride or boride, mostly measured as liquid drops and then raised by 28% (the median by which the solid metals' calculated surface energies exceed their liquids' measured surface tensions), were 1.3 J/m² too high on average, and their differences hardly beat predicting none (1.15 against 1.26 J/m²). The work functions of 41 faces, nearly all of elements, were 0.31 eV off, and 0.11 eV too low on average. Works between other compounds, and the distance, are unchecked. About a fifth of the library was added after this comparison: most of its magnets, ordered alloys and semimetals, every crystal of over 24 atoms, and those with Pr, Nd or a noble gas.", "properties": {"work of separation": {"bar": "missed, with an error in a change of 1.18 J/m², against a bar of 0.45 and 1.44 for predicting no change", "least_change_taken_as_resolved": "1.45 J/m²"}, "contact potential": {"bar": "missed, with an error in a change of 0.41 eV, against a bar of 0.30 and 0.82 for predicting no change", "least_change_taken_as_resolved": "0.45 eV"}}}, "warnings": ["Nothing tests how far the two crystals would react in time, or whether this interface could be grown. Other faces, endings or oxygen contents can give very different values."], "caution": "Some of these results are doubtful; see the notes after them.", "substrate": {"formula": "ScPd3", "space_group": "Pm-3m", "lattice_lengths_A": [3.966, 3.966, 3.966], "face": "(110)", "cells_in_the_ending": 1, "outer_planes_before_relaxing": "Pd₂, ScPd at 1.4 Å, Pd₂ at 2.8 Å", "on_the_relaxed_bare_face": "each element's outermost atom lies at a depth of 0.0 Å for Pd and 1.3 Å for Sc", "bare_work_function_eV": 4.51}, "film": {"formula": "Nb3Al2C", "space_group": "P4_132", "lattice_lengths_A": [7.081, 7.081, 7.081], "face": "(110)", "cells_in_the_ending": 1, "outer_planes_before_relaxing": "Nb₂Al₂, Nb₂Al₂ at 1.0 Å, Al₂C at 1.8 Å, Nb₂ at 2.2 Å", "on_the_relaxed_bare_face": "each element's outermost atom lies at a depth of 0.0 Å for Al, 0.2 Å for Nb and 1.8 Å for C", "note": "The lattice lengths are the unstrained crystal's, and the bare levels the strained film's.", "bare_work_function_eV": 3.96}, "fit": "1 cell of Nb₃Al₂C(110) on 3 of ScPd₃(110), with [001] along [1-11], in 66.7 Å² and 132 atoms; the film is strained by −3.0% and −3.0% in the plane and +1.9% along its normal", "values": {"work_of_separation_J_per_m2": 4.25, "shortest_distance_across_A": 2.41, "contact_potential_eV": -0.55}, "standard_errors": {}, "definitions": {"work_of_separation_J_per_m2": "The energy to part the interface into two relaxed slabs, with the film still strained.", "shortest_distance_across_A": "The shortest distance between an atom of the substrate and one of the film.", "contact_potential_eV": "The film's work function less the substrate's, on the bare faces that join."}, "search": ["the learned potential PET-MAD, with D3's dispersion, relaxed 126 placings of 9 pairs of endings, and has a work of separation of 4.46 J/m² for this one", "ScPd₃ ends, before relaxing and in one cell of its face, in Pd₂, ScPd at 1.4 Å, Pd₂ at 2.8 Å", "Nb₃Al₂C ends, before relaxing and in one cell of its face, in Nb₂Al₂, Nb₂Al₂ at 1.0 Å, Al₂C at 1.8 Å, Nb₂ at 2.2 Å", "Nb₃Al₂C is chiral, and the search may have laid it in either hand"], "other_endings": ["in the same DFT with Nb₃Al₂C ending in Al₂C, Nb₂ at 0.4 Å, Nb at 0.8 Å, Nb₂C₂ at 1.3 Å, which ranks 0.28 J/m² behind: contact potential −0.25 eV and work of separation 3.97 J/m², with a bare work function of 4.27 eV for Nb₃Al₂C and C–Pd nearest across (its joined cell's furthest atom, of Pd, moved 1.53 Å; less sure, for a rearranged joined cell)", "in the same DFT with Nb₃Al₂C ending in Nb₂Al₂, Al₂C at 0.8 Å, Nb₂ at 1.3 Å, Nb at 1.7 Å, which ranks 0.39 J/m² behind: contact potential −0.40 eV and work of separation 3.82 J/m², with a bare work function of 4.11 eV for Nb₃Al₂C and C–Pd nearest across (its joined cell's furthest atom, of Pd, moved 1.19 Å)"], "bonding": "shortest distance across 2.41 Å (Al–Pd, the film's atom first); contacts within 1.17 times their covalent radii and 0.7 Å of both atoms' shortest: Al–Pd 22.5 per nm² at 2.41–2.91 Å, Nb–Pd 27.0 per nm² at 2.63–3.12 Å, Nb–Sc 1.5 per nm² at 3.14 Å", "structure": {"cell_A": [[3.966, 5.608, 0.0], [-7.931, 5.608, 0.0], [0.0, 0.0, 43.2]], "symbols": "Sc Pd Pd Pd Sc Pd Pd Pd Sc Pd Pd Pd Sc Pd Pd Pd Sc Pd Pd Pd Sc Pd Pd Pd Sc Pd Pd Pd Sc Pd Pd Pd Sc Pd Pd Pd Sc Pd Pd Pd Sc Pd Pd Pd Sc Pd Pd Pd Sc Pd Pd Pd Sc Pd Pd Pd Sc Pd Pd Pd Al Al C Nb Nb Nb Nb Nb C C Nb Nb Nb Al Al C Al Al Nb Nb Nb Nb Al Al Al Al C Nb Nb Nb Nb Nb C C Nb Nb Nb Al Al C Al Al Nb Nb Nb Nb Al Al Al Al C Nb Nb Nb Nb Nb C C Nb Nb Nb Al Al C Al Al Nb Nb Nb Nb Al Al", "substrate_atoms": 60, "positions_from_the_learned_potential_A": [[-3.96, 8.42, 7.53], [-7.93, 5.61, 7.44], [-1.98, 9.81, 8.68], [-1.98, 7.02, 8.68], [-3.97, 5.61, 10.15], [-3.97, 8.42, 10.14], [-1.98, 7.01, 11.54], [-5.95, 4.21, 11.54], [-3.97, 8.41, 12.93], [-3.97, 5.61, 12.93], [-1.98, 9.81, 14.33], [-1.98, 7.01, 14.33], [-3.99, 5.61, 15.64], [-3.97, 8.37, 15.75], [-1.96, 6.98, 17.19], [-2.06, 9.73, 17.21], [-3.97, 8.31, 18.53], [-4.05, 5.51, 18.29], [-2.27, 9.76, 20.35], [-3.8, 5.79, 20.77], [0.0, 2.81, 7.53], [0.0, 5.61, 7.44], [1.98, 4.2, 8.68], [-5.95, 7.02, 8.68], [-0.0, 0.0, 10.15], [0.0, 2.81, 10.14], [-5.95, 7.01, 11.54], [1.98, 4.21, 11.54], [-0.0, 2.8, 12.93], [0.0, 0.0, 12.93], [1.98, 4.21, 14.33], [-5.95, 7.01, 14.33], [-3.95, 11.19, 15.67], [0.03, 2.85, 15.66], [-6.04, 6.99, 17.17], [1.99, 4.17, 17.09], [-0.03, 2.92, 18.38], [-4.03, 11.08, 18.51], [0.9, 3.97, 20.72], [-6.32, 6.93, 19.99], [-3.96, 2.81, 7.53], [-3.96, 5.61, 7.44], [-1.98, 4.2, 8.68], [-1.98, 1.41, 8.68], [-0.0, 5.61, 10.15], [-3.97, 2.81, 10.14], [1.98, 7.01, 11.54], [-1.98, 4.21, 11.54], [-0.0, 8.41, 12.93], [-0.0, 5.61, 12.93], [-1.98, 4.21, 14.33], [1.98, 7.01, 14.33], [0.01, 5.63, 15.81], [-0.03, 8.42, 15.79], [-1.89, 1.5, 16.98], [-1.98, 4.22, 17.14], [-0.03, 8.31, 18.69], [-1.33, 5.51, 19.53], [-1.69, 2.55, 20.58], [1.37, 5.92, 19.09], [-3.06, 7.03, 35.69], [1.69, 6.87, 35.69], [-6.63, 6.94, 35.76], [-5.26, 5.36, 35.28], [-0.07, 2.93, 35.28], [-2.67, 4.14, 34.98], [-5.33, 8.05, 34.49], [-0.01, 0.24, 34.49], [-4.69, 3.46, 34.59], [-0.65, 4.83, 34.59], [-0.68, 6.95, 34.12], [1.29, 4.87, 33.61], [-2.66, 9.03, 33.61], [-1.91, 1.96, 33.26], [-3.42, 6.33, 33.26], [-4.65, 9.75, 33.31], [0.52, 2.35, 32.53], [-5.85, 5.94, 32.52], [-1.32, 4.61, 32.4], [-4.01, 3.68, 32.4], [3.29, 5.55, 31.56], [-4.65, 8.35, 31.55], [0.52, 6.56, 31.43], [-1.89, 7.34, 31.42], [0.96, 4.14, 30.69], [-2.32, 9.76, 30.69], [-2.67, 4.15, 30.74], [-1.31, 2.52, 30.33], [-4.02, 5.77, 30.33], [-6.63, 6.95, 29.91], [-1.32, 5.3, 29.44], [-4.01, 2.99, 29.44], [-0.69, 0.65, 29.44], [-4.64, 7.65, 29.44], [-4.65, 9.76, 28.97], [-2.67, 7.69, 28.55], [1.3, 6.22, 28.56], [-5.87, 4.76, 28.18], [0.54, 3.53, 28.18], [-0.68, 6.95, 28.14], [-3.43, 5.16, 27.45], [-1.89, 3.13, 27.45], [-5.28, 7.42, 27.31], [-0.05, 0.87, 27.31], [-0.69, 8.38, 26.49], [-0.67, 5.52, 26.48], [-3.44, 9.38, 26.33], [2.07, 4.53, 26.33], [-3.0, 6.95, 25.64], [1.63, 6.95, 25.63], [-6.63, 6.95, 25.63], [-5.28, 5.33, 25.24], [-0.07, 2.96, 25.24], [-2.67, 4.15, 24.85], [-5.28, 8.13, 24.34], [-0.05, 0.2, 24.32], [-4.65, 3.44, 24.37], [-0.7, 4.83, 24.35], [-0.69, 6.94, 23.88], [1.28, 4.88, 23.51], [-2.65, 9.03, 23.48], [-1.95, 1.93, 23.11], [-3.41, 6.36, 23.16], [-4.63, 9.82, 23.01], [0.49, 2.27, 22.38], [-5.87, 5.86, 22.35], [-1.36, 4.6, 22.28], [-4.04, 3.65, 22.3], [3.3, 5.51, 21.26], [-4.73, 8.35, 21.55], [0.46, 6.5, 21.27], [-1.96, 7.42, 21.15]], "relaxed_positions_A": [[-3.96, 8.42, 7.53], [-7.93, 5.61, 7.44], [-1.98, 9.81, 8.68], [-1.98, 7.02, 8.68], [-3.97, 5.61, 10.15], [-3.97, 8.42, 10.14], [-1.98, 7.01, 11.54], [-5.95, 4.21, 11.54], [-3.97, 8.41, 12.93], [-3.97, 5.61, 12.93], [-1.98, 9.81, 14.33], [-1.98, 7.01, 14.33], [-3.99, 5.6, 15.63], [-3.97, 8.38, 15.76], [-1.96, 6.95, 17.19], [-2.04, 9.74, 17.24], [-3.95, 8.32, 18.47], [-4.03, 5.51, 18.33], [-2.29, 9.77, 20.33], [-3.81, 5.81, 20.8], [0.0, 2.81, 7.53], [0.0, 5.61, 7.44], [1.98, 4.2, 8.68], [-5.95, 7.02, 8.68], [-0.0, 0.0, 10.15], [0.0, 2.81, 10.14], [-5.95, 7.01, 11.54], [1.98, 4.21, 11.54], [0.0, 2.8, 12.93], [0.0, 0.0, 12.93], [1.98, 4.21, 14.33], [-5.95, 7.01, 14.33], [-3.95, 11.19, 15.64], [0.03, 2.84, 15.68], [-6.02, 6.98, 17.18], [1.99, 4.19, 17.1], [-0.01, 2.92, 18.36], [-4.04, 11.13, 18.52], [0.87, 3.95, 20.71], [-6.29, 6.92, 20.0], [-3.96, 2.81, 7.53], [-3.96, 5.61, 7.44], [-1.98, 4.2, 8.68], [-1.98, 1.41, 8.68], [-0.0, 5.61, 10.15], [-3.97, 2.81, 10.14], [1.98, 7.01, 11.54], [-1.98, 4.21, 11.54], [0.0, 8.41, 12.93], [0.0, 5.61, 12.93], [-1.98, 4.21, 14.33], [1.98, 7.01, 14.33], [0.0, 5.62, 15.72], [-0.03, 8.41, 15.8], [-1.9, 1.49, 16.99], [-1.99, 4.21, 17.15], [-0.04, 8.26, 18.64], [-1.35, 5.46, 19.55], [-1.7, 2.56, 20.52], [1.33, 5.9, 19.08], [-3.06, 7.05, 35.73], [1.69, 6.89, 35.73], [-6.63, 6.96, 35.8], [-5.26, 5.38, 35.32], [-0.07, 2.95, 35.32], [-2.67, 4.15, 35.02], [-5.33, 8.07, 34.53], [-0.01, 0.26, 34.53], [-4.69, 3.47, 34.63], [-0.65, 4.85, 34.63], [-0.68, 6.97, 34.16], [1.29, 4.89, 33.66], [-2.66, 9.05, 33.65], [-1.91, 1.98, 33.3], [-3.42, 6.35, 33.3], [-4.65, 9.77, 33.35], [0.52, 2.37, 32.57], [-5.85, 5.96, 32.57], [-1.32, 4.63, 32.44], [-4.01, 3.69, 32.45], [3.29, 5.57, 31.6], [-4.65, 8.37, 31.6], [0.52, 6.58, 31.47], [-1.89, 7.36, 31.46], [0.96, 4.16, 30.73], [-2.33, 9.78, 30.73], [-2.67, 4.16, 30.78], [-1.31, 2.54, 30.37], [-4.03, 5.79, 30.37], [-6.63, 6.97, 29.95], [-1.32, 5.32, 29.48], [-4.01, 3.01, 29.48], [-0.69, 0.66, 29.48], [-4.64, 7.67, 29.48], [-4.65, 9.77, 29.01], [-2.67, 7.7, 28.59], [1.3, 6.23, 28.6], [-5.87, 4.78, 28.22], [0.53, 3.55, 28.22], [-0.68, 6.96, 28.18], [-3.43, 5.18, 27.49], [-1.9, 3.15, 27.49], [-5.28, 7.44, 27.35], [-0.05, 0.89, 27.35], [-0.69, 8.4, 26.51], [-0.67, 5.53, 26.5], [-3.44, 9.39, 26.36], [2.06, 4.55, 26.36], [-3.0, 6.96, 25.67], [1.63, 6.97, 25.65], [-6.63, 6.98, 25.66], [-5.29, 5.35, 25.26], [-0.08, 2.98, 25.26], [-2.68, 4.16, 24.87], [-5.28, 8.14, 24.37], [-0.05, 0.21, 24.34], [-4.64, 3.47, 24.38], [-0.71, 4.84, 24.37], [-0.7, 6.96, 23.88], [1.27, 4.89, 23.52], [-2.65, 9.06, 23.49], [-1.95, 1.94, 23.11], [-3.4, 6.38, 23.18], [-4.64, 9.84, 23.01], [0.49, 2.3, 22.42], [-5.86, 5.88, 22.37], [-1.37, 4.6, 22.29], [-4.03, 3.64, 22.29], [3.31, 5.56, 21.27], [-4.72, 8.39, 21.51], [0.46, 6.49, 21.27], [-1.95, 7.43, 21.16]], "largest_force_eV_per_A": 0.021}, "notes_on_the_results": {"warnings": ["The joined cell has rearranged, moving an atom of Pd in ScPd₃ by 2.3 Å, and another search could end elsewhere."]}, "run_times": ["structure search with the learned potential PET-MAD and D3 (132 atoms): 695 s on 16 vCPUs (AMD EPYC).", "r²SCAN+rVV10 relaxation of a slab in our DFT code, 7 runs (60 to 132 atoms): 87 to 511 s each on 16 vCPUs (Intel Xeon).", "r²SCAN+rVV10 single point of a slab in our DFT code, 7 runs (60 to 132 atoms): 92 to 530 s each on 16 vCPUs (Intel Xeon)."]}